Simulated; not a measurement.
{"formula": "Mg4Ag15Sn", "space_group": "P4/mmm", "property": "optical response and colour of a metal", "method": {"name": "r²SCAN", "program": "dft", "known_error": "In our tests on 21 metals, its reflectance near 633 nm missed the measured one by 4 percentage points in the median, but by 19 to 28 in copper, TiN and AuAl₂, and in an earlier test by 38 in VN."}, "notes": ["The spectrum is that of independent particles, without local fields or spin–orbit coupling. The free electrons' damping isn't calculated, but taken as 0.1 eV. The transitions between bands are smeared by 0.1 eV, and their lifetimes, which would smooth peaks and dips, are left out.", "A reflectance is a flat surface's at normal incidence, and the colour is that of its mirror reflection in daylight. They and ε are means over polarisations. The film is free-standing and has that mean ε, and the sunlight is AM1.5G. The sphere is far smaller than the wavelength, and a value for a range is a mean over photon energy. The dip is the lowest clear local minimum from 390 to 750 nm, and its place is only rough.", "r²SCAN puts the filled d bands of Ag too high, so any transitions from them begin too low, in a true metal by some tenths of an eV.", "The lowest plasmon is taken as the first energy at which ε₁ rises through zero with an ε₂ under 2, or under 5 if that zero is sharp. The strongest peak of energy loss can lie far higher.", "The remaining notes are on the crystal's structure and ground state.", "r²SCAN puts grey tin, the reference for Sn, about 0.1 eV per atom too far below white tin, the metal (against the real difference in Mehl et al., arXiv:2010.07168). So a metal's formation energy can be about 0.1 eV too high for each Sn atom, as our fit to measured intermetallics also finds, with a wide scatter. That changes its energy above the hull only where elemental Sn is a competing phase."], "values": {"unscreened_plasma_energy_of_free_electrons_eV": 7.24, "least_unscreened_plasma_energy_over_polarisations_eV": 6.78, "polarisation_of_plasmon_and_onset": "none, as they are those of the mean ε", "lowest_plasmon_eV": 7.48, "interband_onset_eV": null, "reflectance_percent": {"450 nm": 64, "550 nm": 76, "633 nm": 89, "650 nm": 89}, "permittivity_at_633_nm": {"ε1": -17, "ε2": 4.4}, "dip_in_reflectance": {"wavelength_nm": 480, "reflectance_percent": 58}, "interband_ε2": {"0.5 eV": 84, "0.75 eV": 24, "1 eV": 12, "1.25 eV": 8.7, "1.5 eV": 6.4, "2 eV": 3.3, "3 eV": 5.3, "5 eV": 3.6}, "plasmonic_quality_−ε1/ε2_at_633_nm": 3.8, "colour_CIELAB": {"L*": 90, "a*": 8, "b*": 12, "C*": 14}, "sunlight_absorbed_by_an_opaque_piece_percent": 16, "daylight_through_a_10_nm_film_percent": 49, "width_of_hyperbolic_range_eV": 0.0, "absorption_of_a_small_sphere_in_water_um2_per_um3": {"400 to 700 nm": 25, "700 to 1350 nm": 1.3}, "mean_interband_ε2_from_800_to_2500_nm": 20}, "structure": {"cell": {"a": 4.16, "c": 20.49}, "sites": [["Mg", "2g", 0, 0, 0.2037], ["Mg", "2g", 0, 0, 0.4013], ["Ag", "1c", 0.5, 0.5, 0], ["Ag", "2e", 0, 0.5, 0.5], ["Ag", "2h", 0.5, 0.5, 0.2033], ["Ag", "2h", 0.5, 0.5, 0.4012], ["Ag", "4i", 0, 0.5, 0.1045], ["Ag", "4i", 0, 0.5, 0.3025], ["Sn", "1a", 0, 0, 0]], "relaxed_in": "r²SCAN", "starting_structure": "a calculated one from the Alexandria database"}, "ground_state": {"method": "r²SCAN", "program": "dft", "energy_above_hull_meV_per_atom": 13, "magnetic_order": "none"}, "notes_on_the_results": {"notes": ["The free electrons' plasma energy is 7.24 eV (7.5 across c and 6.8 along c). With the transitions between bands, the lowest plasmon lies at 7.48 eV, where the mean ε₁ rises through zero and ε₂, with the free electrons' part, is 2.0. By axis, the lowest plasmons are: 7.52 eV across c and 7.43 eV along c.", "Up to 8 eV, the mean ε₂ of the transitions between bands has a local peak of 8.6 at 2.7 eV. It is already over 1 at 0.3 eV, the lowest energy that is looked at, so no onset is given. A clear window, in which it stays under 1 just above the plasmon, is looked for only where the plasmon lies under 5 eV.", "Between 0.5 and 5 eV, a small sphere of it in water absorbs with its most prominent peak at 2.44 eV, where its cross-section for each volume is 37 μm² per μm³ and ε is −5.5 + 6.1i for the polarisation that absorbs most. By 5 eV that cross-section has risen further, to 114. The sphere's plasmon needs ε₁ near −3.5 and a small ε₂.", "From 7.44 eV to 7.52 eV, ε₁ is negative for one polarisation and positive for another. But to count as hyperbolic it has to be larger in size than ε₂ in both, and no such range is 0.05 eV wide. Within that stretch it comes nearest at 7.47 eV, where ε is −0.01 + 2.0i across c and 0.01 + 1.9i along c."]}, "run_times": {"this_property": ["r²SCAN single point with independent-particle optics (20 atoms, 256 k-points, 128-point k-mesh for the optics, 280 bands, k·p interpolation between the k-points): 2.2 min on 16 vCPUs (Intel Xeon)."]}}